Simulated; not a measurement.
{"formula": "Mg2CdSe3", "space_group": "Cc", "property": "Seebeck coefficient against doping and temperature", "of": {"carriers": "electrons"}, "method": {"name": "Boltzmann equation at a constant relaxation time, on HSE06's bands with spin–orbit coupling, as our own script fitted them to its levels and r²SCAN's", "program": "The DFT code and BoltzTraP2 26.3.1"}, "notes": ["BoltzTraP2 interpolated the bands from 186 k-points that symmetry leaves distinct, and misses further points near the edges by about 1 meV.", "Each mass is that of one parabolic band with as many electrons and the same conductivity or Seebeck coefficient.", "The values without an axis are for grains of all orientations side by side. In so low a symmetry the axes are the conductivity's principal ones, which are found anew at each doping and temperature.", "While one sign of carrier conducts, the coefficient depends on how the relaxation time changes with energy, and not on its length. The second set of values has scattering in proportion to the density of states, which in doped crystals missed measurements by more, nearly always falling short, and sometimes had the wrong sign.", "The highest power factor is sought among the dopings of 10¹⁷ to 10²¹ per cm³ that give the coefficient the carriers' own sign, and leave the Fermi level within 0.5 eV of the gap.", "Doping only moves the Fermi level in the static crystal's bands, which is crude at 10²¹ per cm³. Phonon drag and polarons are left out, and whether the crystal can be so doped or so heated isn't calculated.", "The remaining notes are on the crystal's structure and ground state.", "The gap in r²SCAN+rVV10 is typically 20 to 30% too narrow, by our tests."], "caution": "Some of these results are doubtful; see the notes after them.", "structure": {"cell": {"a": 7.327, "b": 12.691, "c": 7.33, "beta": 109.48}, "sites": [["Mg", "4a", 0, 0.0828, 0], ["Mg", "4a", 0.0017, 0.2488, 0.5], ["Cd", "4a", 0.0019, 0.415, 0.001], ["Se", "4a", 0.3707, 0.0874, 0.1184], ["Se", "4a", 0.373, 0.2552, 0.6287], ["Se", "4a", 0.385, 0.4168, 0.129]], "relaxed_in": "r²SCAN+rVV10", "starting_structure": "a calculated one from the Alexandria database"}, "values": {"net_doping_per_cm3": [1e+18, 1e+19, 1e+20, 1e+21], "seebeck_coefficient_microvolt_per_K": {"300 K": [-282, -112, -29, null], "600 K": [-372, -185, -58, null], "900 K": [-426, -234, -84, null]}, "seebeck_coefficient_with_scattering_by_density_of_states_microvolt_per_K": {"300 K": [-233, -77, -12, null], "600 K": [-320, -138, -26, null], "900 K": [-371, -182, -42, null]}, "seebeck_coefficient_by_axis_microvolt_per_K": {"best conducting": {"300 K": [-282, -112, -29, null], "600 K": [-372, -185, -58, null], "900 K": [-426, -235, -85, null]}, "second": {"300 K": [-282, -112, -29, null], "600 K": [-372, -185, -57, null], "900 K": [-426, -234, -84, null]}, "third": {"300 K": [-282, -112, -29, null], "600 K": [-372, -185, -57, null], "900 K": [-426, -234, -84, null]}}, "conductivity_over_relaxation_time_1e18_per_ohm_m_s": {"300 K": [0.14, 1.4, 11, null], "600 K": [0.14, 1.3, 11, null], "900 K": [0.13, 1.3, 11, null]}, "conductivity_over_relaxation_time_by_axis_1e18_per_ohm_m_s": {"best conducting": {"300 K": [0.15, 1.4, 12, null], "600 K": [0.14, 1.4, 11, null], "900 K": [0.13, 1.3, 11, null]}, "second": {"300 K": [0.14, 1.4, 11, null], "600 K": [0.14, 1.3, 11, null], "900 K": [0.13, 1.3, 11, null]}, "third": {"300 K": [0.14, 1.4, 11, null], "600 K": [0.13, 1.3, 11, null], "900 K": [0.13, 1.3, 11, null]}}, "fermi_level_above_the_conduction_band_bottom_eV": {"300 K": [-0.01, 0.08, 0.36, null], "600 K": [-0.09, 0.05, 0.36, null], "900 K": [-0.19, 0.01, 0.34, null]}, "conductivity_mass_in_electron_masses": {"300 K": [0.2, 0.2, 0.25, null], "600 K": [0.21, 0.21, 0.25, null], "900 K": [0.22, 0.22, 0.26, null]}, "seebeck_mass_in_electron_masses": {"300 K": [0.19, 0.19, 0.21, null], "600 K": [0.19, 0.2, 0.21, null], "900 K": [0.2, 0.2, 0.21, null]}, "highest_power_factor_over_relaxation_time_1e10_W_per_m_K2_s": {"300 K": 1.8, "600 K": 4.9, "900 K": 8.7}, "doping_at_that_power_factor_per_cm3": {"300 K": 7e+18, "600 K": 2e+19, "900 K": 4e+19}, "seebeck_coefficient_at_that_power_factor_microvolt_per_K": {"300 K": -131, "600 K": -134, "900 K": -137}, "gap_of_these_bands_eV": 2.76}, "ground_state": {"method": "r²SCAN+rVV10", "program": "dft", "energy_above_hull_meV_per_atom": 17, "magnetic_order": "none"}, "notes_on_the_results": {"notes": ["The bands are r²SCAN's, corrected by a fit to HSE06's own levels at 38 k-points. Near the edges the fit misses a point that is left out of it by about 1 meV, on average.", "The bands have a gap of 2.76 eV, against a gap of 2.40 eV in r²SCAN with spin–orbit coupling.", "Within 0.3 eV of their bottom, the conduction bands have minima at Γ (one valley).", "A null Seebeck coefficient at one doping is where the Fermi level would lie over 0.5 eV beyond the gap, which wasn't calculated."], "on_the_method": {"known_error": "In our only tests with gaps over 1 eV in r²SCAN, on three oxides and TiCoSb, whose gaps reach 2.2 eV, it fell short of all 14 measured coefficients, typically by a third."}}, "run_times": {"this_property": ["r²SCAN single point, 2 runs (12 atoms): 19 s (36 k-points) and 56 s (5×5×5 k-mesh) on 4 vCPUs (Intel Xeon).", "r²SCAN single point with band energies, 2 runs (12 atoms, 36 k-points): 28 s (bands at 13 k-points) and 73 s (bands at 78 k-points) on 4 vCPUs (Intel Xeon).", "r²SCAN+SOC single point with band energies, 5 runs (12 atoms, 36 k-points): from 27 s (bands at 8 k-points) to 71 s (bands at 62 k-points) on 16 vCPUs (AMD EPYC), summing to 4.5 min.", "Gaussian-process model of a hybrid's correction to the bands, 3 runs: 1 to 2 s each on 4 vCPUs (Intel Xeon), summing to 5 s.", "HSE06+SOC single point with band energies, 4 runs (12 atoms, 18 k-points, light settings): from 2.1 min to 3.5 min (both of those: bands at 9 k-points) on 32 vCPUs (AMD EPYC), summing to 10 min.", "BoltzTraP2, band interpolation and Boltzmann transport (12 atoms, 16 bands, 186 irreducible k-points): 5 s on 4 vCPUs (Intel Xeon).", "BoltzTraP2, band interpolation and search for valleys (12 atoms, 16 bands, 186 irreducible k-points): 3 s on 4 vCPUs (Intel Xeon).", "Together these used 6.8 vCPU-hours."]}}